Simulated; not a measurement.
{"formula": "IrWSe4", "space_group": "Cm", "property": "magnetic ground state among collinear orders", "method": {"name": "r²SCAN+rVV10", "program": "dft", "known_error": "On insulators without a U in our tests, it told rightly whether a magnet has a net moment or is an antiferromagnet in 124 of 135, missed measured ordered moments by 0.4 μB on average, and gave an order to 9 of 22 that really have none. Its competing phases and elements may have used any of our builds. Put on one zero, their energies agreed within 0.13 meV per atom in nine of ten, but about one magnetic run in fifty ended in another state."}, "notes": ["The moments are spins alone, and a site's is that within a sphere whose radius is about 0.4 of its atom's shortest bond.", "The values with spin–orbit coupling rest on a further run, with no atom moved and the spins started along c. All the others leave it out.", "Without a U, the gap in r²SCAN+rVV10 of a compound with moments on an open d shell can be several times too narrow.", "With spin–orbit coupling a gap in r²SCAN+rVV10 is usually too narrow, so it needn't be nearer the real one than the gap without.", "The magnetic orders were compared without spin–orbit coupling, which is strong on W, and can change which is lowest."], "caution": "Some of these results are doubtful; see the notes after them.", "values": {"magnetic_order": "antiferromagnetic", "kind_of_order_is_decided_in_this_method": true, "net_moment_μB_per_formula_unit": 0.0, "site_moments_μB": {"W": [0.43, -0.43]}, "with_spin_orbit": {"sizes_of_spin_moments_μB": {"W": 0.42}}, "without_it_on_the_same_k_points": {"sizes_of_spin_moments_μB": {"W": 0.43}}, "list_of_orders": [{"order": "the ground state's order (spins opposed in all of the W–W pairs at 3.49 Å and all at 5.90 Å)", "energy_meV_per_magnetic_atom": -46}, {"order": "spins opposed in all of the W–W pairs at 3.49 Å and half at 5.90 Å", "energy_meV_per_magnetic_atom": -46}, {"order": "spins opposed in all of the W–W pairs at 3.49 Å and none at 5.90 Å", "energy_meV_per_magnetic_atom": -45}, {"order": "no moments", "energy_meV_per_magnetic_atom": 0}]}, "structure": {"cell": {"a": 12.803, "b": 3.531, "c": 5.861, "beta": 101.93}, "sites": [["Ir", "2a", 0, 0, 0], ["W", "2a", 0.4957, 0, 0.5969], ["Se", "2a", 0.1033, 0, 0.4168], ["Se", "2a", 0.3962, 0, 0.1508], ["Se", "2a", 0.635, 0, 0.9426], ["Se", "2a", 0.8585, 0, 0.6381]], "relaxed_in": "r²SCAN+rVV10", "starting_structure": "a calculated one from the Alexandria database"}, "ground_state": {"method": "r²SCAN+rVV10", "program": "dft", "energy_above_hull_meV_per_atom": 101}, "notes_on_the_results": {"notes": ["By their coarse meshes of k-points, the list's energies can be several meV off.", "Spins are opposed in all of the W–W pairs at 3.53 Å. The spins form alternating (1 1 −1) layers, 3.0 Å apart.", "This is the lowest state found from 15 collinear starts. The list's distances and energies, per W, are from rougher runs with fewer k-points, on the structure relaxed from parallel spins. With the two compared states relaxed and with the full k-points, this state lies 55 meV per W below the state without moments. In the list, the state at 0 is a metal."]}}